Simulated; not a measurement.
{"property": "capture of carriers at a defect's level", "host": "4H-SiC", "formula": "SiC", "space_group": "P6_3mc", "defect": "Ga on a site of Si next to an interstitial F", "symbol": "Ga_Si–F_i", "level": "(0/-1)", "lies_on": "the hexagonal site of Si", "series": ["Capture at the levels of Ga_Si–F_i in 4H-SiC", "Capture at the (0/-1) level of Ga_Si in 4H-SiC, alone and with a neighbouring defect", "Capture at the (0/-1) level of F_i in 4H-SiC, alone and with a neighbouring defect"], "method": "Every value is calculated by DFT, and not measured, in our plane-wave PAW DFT code. Each is under its method's name: the screened hybrid HSE06; DD-r²SCAN, which is r²SCAN with a share of 1/ε∞ = 0.151 of unscreened exact exchange; the middle-range hybrid HISS; or plain r²SCAN, whose gap is too narrow. The cell has 160 sites, on r²SCAN's lattice, with a shifted 2×2×2 k-mesh and smooth cutoffs centred on 510 eV (HSE06 and HISS) and 570 eV (DD-r²SCAN and r²SCAN). Each charge's start came from a search of many sites, shapes and spins in r²SCAN and HSE06, on an earlier build. HSE06 relaxed those starts. To find two states that a downhill path joins, one charge's structure is then given the other charge and relaxed. Each method relaxed both states at those spins, and followed each along the line through the minima, with closed shells kept unpolarised. Lower electronic states were searched for at both minima's structures, and not at the other points. The points take a looser SCF tolerance than the default, which moved a test's energy by under 0.2 meV. Where the carrier leaves its orbital on the defect, the difference of the two curves is extended as a straight line. Levels have Kumagai and Oba's correction (Phys. Rev. B 89, 195205), and count from that method's own band edges. The ions beyond the cell are added, as a second vibration that a point charge displaces, to the relaxation energies, Huang–Rhys factors, light, barriers and cross-sections. Cross-sections follow Alkauskas, Yan and Van de Walle (Phys. Rev. B 90, 075202), on each method's anharmonic curves. All take HSE06's electron–phonon coupling with the bands within 26 meV of the edge, uncorrected for the cell's charge, and a point charge's Sommerfeld factor at HSE06's harmonic mean mass. That analysis is by our own code. There is no spin–orbit coupling, dispersion term, vibrational entropy or narrowing of the gap by vibrations.", "lab_check": {"result": "This kind missed most of the marks that were set before it was compared with measurements. Only its levels passed. The figures are HSE06's, mostly for Si, Ge and GaN, and no gate oxide or silicon nitride was checked.", "levels": "Passed in HSE06 and DD-r²SCAN, and missed in the other two. 55 of 57 were found, and missed by 0.13 eV on average (10% of the gap), and by up to 0.67. DD-r²SCAN's missed by 0.13, HISS's by 0.18 and r²SCAN's by 0.28. Differences within a host missed by 0.14 eV, which is 90% of their mean size, though those over 0.2 eV had the right sign in 93% of pairs. The only three in oxides (Ga₂O₃ and ZnO) were all about 0.4 eV too shallow (34 to 71% of their depth). HSE06's gaps of GaN and AlN are 8% too narrow, and the other hybrids' 5 to 16% too wide. Oxides' gaps may be further off.", "relaxation_energies": "Missed. 20 were too large by 0.17 eV on average (53% of the measured mean), as an offset and not a factor, and the other hybrids' were larger still. In GaN about 0.07 eV of that comes from how the measured ones are defined. Changes within a host were good to 28%, and those over 0.1 eV had the right sign in 96% of pairs. Ten phonon energies were 37% too low, largely as they leave out the ions beyond the cell.", "light": "Missed. All 16 energies were too low, by 0.45 eV on average (17%; DD-r²SCAN's missed by 12% and HISS's by 11%) and by up to 1.3 in ZnO, though changes over 0.2 eV within a host all had the right sign. Ten widths in GaN were within 11% on average, but their order was unreliable.", "cross_sections": "Missed badly. 30 of 44 got a value. The 16 that release under three times their relaxation energy were off by a median factor of 10, and by up to 10⁵. The other 14 were off by a median factor of about 6,000, and by up to 10¹⁰ or more, nearly all too low, as were all 7 at attractive centres.", "barriers": "Missed. The cross-sections' own had a value for only 11, which missed by 0.02 eV on average, or as much as their size. Of the 16 classical barriers on the curves, 8 were under 0.1 eV, and the rest were 0.12 to 2.3 eV. So a high barrier or a small cross-section here doesn't show that the real capture is slow."}, "known_error": "A random sample, of 69 levels of 25 defects, was repeated in HSE06 in a cell about twice as large, at one k-point. In gaps over 2 eV the levels moved by 0.3% of the gap on average, the relaxation energies by 1.5% of their mean and the barriers by 5% of theirs. In narrower gaps those were 1.3%, 7% and 27%, the last mostly in a few cases. Cross-sections typically moved under twofold, but at worst by over 10⁵ (in Ge). By the later, fuller set of those repeats, about one in nine distances between the minima, and one in seven Huang–Rhys factors, moved by 10% or more. Searching 26 crossings in all coordinates changed their barriers by about 20% of their mean, and lowered 5 by over 0.1 eV. In a small cell, VASP's HSE06 repeated 172 sums of the two relaxation energies to 0.3% of their mean in the wider gaps, and to 0.5% in the narrower. In one more it ended in another electronic state, and was 55% higher. A barrier that rests on an extended curve is rough. Searching 61 defects again, with three times the random moves, found a lower state at 7 of their 183 stable charges (4%).", "definitions": "Q is the mass-weighted distance along the straight line from the higher charge's minimum (x = 0) to the lower's (x = 1). A charge's relaxation energy is its energy at the other's structure above its own minimum. Its phonon energy is from the cell's curvature along Q about that minimum, and its Huang–Rhys factor counts the phonons in its relaxation. A barrier on the curves is the least classical energy at which the two states meet, with the carrier at its band's edge. Tunnelling or a crossing off the line can make a real activation energy far lower, and a repulsive centre's field adds to it. Marcus's is (released − λ)²/4λ, for the mean relaxation energy λ, where the two are within twofold. A capture is inverted if it releases more than the final charge's relaxation energy. Light's energies are vertical ones, between the level and that band's edge. They're given where they lie in the gap and both charges keep the carrier on the defect, and don't show that it glows. A width is at half height, for a Gaussian. It takes one vibration along the line for all those in the cell, and so is narrower than they would give wherever soft and stiff ones both take part. A cross-section is for direct capture by many phonons alone, into one final structure, and is the coefficient over √(3kT/m), with the density-of-states mass. It leaves out capture through excited or hydrogen-like states, other vibrations, Auger capture and light, so a real one can be far larger. The carrier is taken to be in its band, though many oxides trap holes by themselves. A host's atom between the sites, with an empty site beside it, has sometimes just swung aside by about 1 Å, with its bonds whole. A small v is a vacancy.", "notes_with_values_in_HSE06_unless_they_name_another_method": ["Some of these results are doubtful; see the notes after them."], "band_gap_eV": {"HSE06": 3.14, "DD-r²SCAN": 3.5, "HISS": 3.68, "r²SCAN": 2.61}, "level_above_valence_band_eV": {"HSE06": 1.9, "DD-r²SCAN": 1.85, "HISS": 2.22, "r²SCAN": 1.28}, "distance_between_the_minima_u½Å": {"HSE06": 9.48, "DD-r²SCAN": 9.34, "HISS": 9.1, "r²SCAN": 9.64}, "longest_move_of_an_atom_Å": {"HSE06": 1.95, "DD-r²SCAN": 1.93, "HISS": 1.9, "r²SCAN": 1.97}, "part_of_each_relaxation_energy_from_ions_beyond_the_cell_eV": 0.09, "states": [{"charge": 0, "net_spin_μB": 0, "structure_in_HSE06": "One Ga lies 0.71 Å from a 4-fold site of Si, with 1 F at 1.83 Å and 3 C at 1.91 to 1.96 Å. One F lies 0.99 Å from a 4-fold site of C, with 1 C at 1.44 Å and 1 Ga at 1.83 Å. Those two atoms are 1.83 Å apart.", "relaxation_energy_eV": {"HSE06": 1.81, "DD-r²SCAN": 1.71, "HISS": 2.08, "r²SCAN": 1.33}, "phonon_energy_meV": {"HSE06": 37, "DD-r²SCAN": 37, "HISS": 37, "r²SCAN": 37}, "Huang_Rhys_factor": {"HSE06": 47.0, "DD-r²SCAN": 44.0, "HISS": 54.0, "r²SCAN": 34.0}}, {"charge": -1, "net_spin_μB": 1, "structure_in_HSE06": "One Ga lies on a 4-fold site of Si, with 4 C at 1.94 to 2.51 Å and 1 F at 1.95 Å. One F lies between the sites, with 2 Si at 1.78 to 1.97 Å, 1 Ga at 1.95 Å and 3 C at 2.25 to 2.29 Å. Those two atoms are 1.95 Å apart.", "relaxation_is_a_rough_one_from_an_extended_curve_in": "HSE06, DD-r²SCAN, HISS and r²SCAN", "relaxation_energy_eV": {"HSE06": 5.71, "DD-r²SCAN": 5.03, "HISS": 5.31, "r²SCAN": 5.6}, "phonon_energy_meV": {"HSE06": 41, "DD-r²SCAN": 42, "HISS": 42, "r²SCAN": 41}, "Huang_Rhys_factor": {"HSE06": 140.0, "DD-r²SCAN": 120.0, "HISS": 130.0, "r²SCAN": 140.0}}], "electron_capture": {"reaction": "Ga_Si–F_i(0) + e⁻ → Ga_Si–F_i(-1)", "centre": "neutral", "energy_released_eV": {"HSE06": 1.24, "DD-r²SCAN": 1.65, "HISS": 1.46, "r²SCAN": 1.33}, "barrier_rests_on_an_extended_curve_in": "HSE06, DD-r²SCAN and r²SCAN", "absorbed_light_that_frees_the_carrier_eV": {"HSE06": 3.06, "DD-r²SCAN": 3.36, "HISS": 3.54}, "no_cross_section": "No usable electron–phonon coupling was obtained."}, "hole_capture": {"reaction": "Ga_Si–F_i(-1) + h⁺ → Ga_Si–F_i(0)", "centre": "attractive", "energy_released_eV": {"HSE06": 1.9, "DD-r²SCAN": 1.85, "HISS": 2.22, "r²SCAN": 1.28}, "barrier_on_the_curves_eV": {"HSE06": 0.02, "DD-r²SCAN": 0.04, "HISS": 0.03, "r²SCAN": 0.01}, "emitted_light_eV": {"HSE06": 0.08, "DD-r²SCAN": 0.14, "HISS": 0.14}, "no_cross_section": "No usable electron–phonon coupling was obtained."}, "agreement_between_methods": {"the_level_lies": {"in the gap's upper half": "HSE06, DD-r²SCAN and HISS", "in the gap's lower half": "r²SCAN"}, "the_lower_barrier_on_the_curves_is": {"the hole's": "HSE06, DD-r²SCAN, HISS and r²SCAN"}, "the_electron's_capture_is": {"not inverted": "HSE06, DD-r²SCAN, HISS and r²SCAN"}, "the_hole's_capture_is": {"inverted": "HSE06, DD-r²SCAN and HISS", "not inverted": "r²SCAN"}, "range_of_λ_among_the_hybrids_as_percent_of_its_mean": 11}, "atoms_in_HSE06": {"orbital_that_takes_the_carrier": "By Löwdin's projections at x = 0.6 and one k-point, which can make like atoms differ, it has 54% on C1 (mostly p) and 13% on F1 (mostly p), and 6% on the half of the atoms that is furthest from the defect.", "bonds_and_near_distances_that_change_most_Å_from_0_to_-1": ["Si3–F1 3.299 → 1.967", "Si2–F1 2.663 → 1.784", "C1–F1 1.435 → 2.254", "Ga1–F1 1.828 → 1.951", "C2–Ga1 1.913 → 2.002", "C5–Si4 1.898 → 1.835"], "columns": "atom | place at x = 0, in Å from the defect's middle | move to x = 1, in Å | moments at x = 0 and 1, in μB | Bader charges likewise", "nearest_atoms": ["Ga1 | 0.63 0.36 0.55 | -0.35 -0.16 -0.21 | 0.00 0.06 | 1.44 1.41", "F1 | -0.63 -0.36 -0.55 | 0.57 -1.30 1.33 | 0.00 0.06 | -0.75 -0.93", "C1 | -1.88 -1.08 -0.54 | 0.10 0.12 0.04 | 0.00 0.49 | -1.56 -2.26", "C2 | 0.09 0.05 2.36 | -0.01 0.06 -0.02 | 0.00 0.01 | -2.62 -2.61", "C3 | 1.82 -0.89 -0.37 | -0.03 0.04 -0.07 | 0.00 0.00 | -2.62 -2.62", "C4 | 0.14 2.02 -0.37 | -0.09 -0.05 -0.05 | 0.00 0.04 | -2.62 -2.60", "Si2 | -1.53 -2.73 0.28 | 0.07 0.08 0.01 | 0.00 0.02 | 2.86 2.92", "C5 | 0.07 -3.50 -0.35 | 0.00 -0.11 -0.07 | 0.00 0.00 | -2.85 -2.82", "C6 | -3.12 -1.80 -2.97 | 0.09 0.06 0.07 | 0.00 0.04 | -2.90 -2.83", "C7 | -4.62 -0.87 -0.37 | 0.04 0.02 0.01 | 0.00 0.04 | -2.86 -2.83", "Si4 | 0.08 -5.29 0.28 | -0.01 -0.03 -0.02 | 0.00 0.00 | 2.85 2.87"]}, "curves_in_HSE06": {"columns": "x | Q in u½Å | the cell's energy in eV above its own minimum, of Ga_Si–F_i(0) | of Ga_Si–F_i(-1). Brackets mark a point that the curve leaves out, as one charge's electrons are changing their state there or before it, and a dash one that wasn't obtained.", "points": ["-0.38 | -3.57 | 2.600 | (3.820)", "-0.28 | -2.64 | 1.400 | (2.909)", "-0.19 | -1.76 | 0.611 | (2.186)", "-0.10 | -0.97 | 0.178 | (1.783)", "0.00 | 0.00 | 0.000 | (1.624)", "0.10 | 0.95 | 0.142 | (1.778)", "0.20 | 1.90 | 0.500 | (2.142)", "0.30 | 2.84 | 0.968 | (2.609)", "0.40 | 3.79 | 1.430 | (3.036)", "0.50 | 4.74 | 1.767 | (2.988)", "0.60 | 5.69 | 1.915 | 2.344", "0.70 | 6.63 | 1.896 | 1.482", "0.80 | 7.58 | 1.782 | 0.696", "0.90 | 8.53 | 1.679 | 0.177", "1.00 | 9.48 | 1.723 | 0.000", "1.09 | 10.32 | 1.952 | 0.140", "1.18 | 11.22 | 2.450 | 0.612", "1.27 | 12.08 | (3.253) | 1.428", "1.36 | 12.91 | (4.361) | 2.616"]}, "host_crystal": {"primitive_cell_Å": ["3.0779 0.0000 0.0000", "-1.5390 2.6655 0.0000", "0.0000 0.0000 10.0772"], "supercell_matrix": [[0, 4, 0], [2, -1, -1], [-5, -2, 0]], "nearest_image_Å": 12.3, "means_over_directions_in_r²SCAN": {"optical_permittivity": 6.64, "static_permittivity": 10.0, "mean_longitudinal_optical_phonon_meV": 121}, "masses_of_one_band_and_valley_in_HSE06": {"electron": {"density_of_states": 0.35, "harmonic_mean": 0.34}, "hole": {"density_of_states": 1.6, "harmonic_mean": 0.68}}}, "notes_on_the_results": {"notes_with_values_in_HSE06_unless_they_name_another_method": ["At the other charge's structure Ga_Si–F_i(0) has a lower electronic state than the one whose values are given: by 0.09 eV in r²SCAN (net spin 0.5 μB).", "Ga_Si–F_i(-1) is never the lowest charge (a negative U), by at least 0.53 eV: 0 and -2 are equal at 1.37 eV from the valence band's edge, though their lowest states and its own aren't all on one kind of site.", "When the lowest Ga_Si–F_i(0) was given an electron, a carrier stayed spread over the cell as it relaxed.", "In HSE06 the carrier changes its orbital on the defect between the minima. The curves keep to one orbital, so barriers beyond that change are less sure.", "In HSE06, DD-r²SCAN and r²SCAN a curve has a hump between the minima, so the straight line is a poor path, and its barriers, phonon energies and cross-sections may be far off.", "In HISS an atom moves by over 0.6 Å, so one straight vibration describes the change only roughly.", "In r²SCAN the curves leave out one or more points at or between the minima, from where the energy or slope breaks from their trend, so barriers beyond that are less sure."]}, "run_times": ["HSE06 relaxation and search for lower electronic states in our DFT code, 4 runs (161 atoms): 25 to 40 s each on one H100.", "HSE06 in our DFT code: both charges' relaxations, the points of both curves, and the searches for lower electronic states (161 atoms): 301 s on one H100.", "HSE06 relaxation of the perfect supercell, and band edges in the primitive cell, in our DFT code (160 atoms): 17 s on one H200.", "HSE06 electron–phonon couplings with the band edges in our DFT code (161 atoms): 98 s on one H100.", "DD-r²SCAN in our DFT code: both charges' relaxations, the points of both curves, and the searches for lower electronic states (161 atoms): 436 s on one H100.", "DD-r²SCAN relaxation of the perfect supercell, and band edges in the primitive cell, in our DFT code (160 atoms): 17 s on one H200.", "HISS in our DFT code: both charges' relaxations, the points of both curves, and the searches for lower electronic states (161 atoms): 438 s on one H100.", "HISS relaxation of the perfect supercell, and band edges in the primitive cell, in our DFT code (160 atoms): 24 s on one H200.", "r²SCAN in our DFT code: both charges' relaxations, the points of both curves, and the searches for lower electronic states (161 atoms): 1,699 s on 32 vCPUs (Intel Xeon 6975P-C).", "r²SCAN relaxation of the perfect supercell, and band edges in the primitive cell, in our DFT code (160 atoms): 28 s on 32 vCPUs (AMD EPYC)."]}